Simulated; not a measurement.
{"formula": "NaLi2CeSb2", "space_group": "P-3m1", "property": "refractive index and optical absorption", "method": {"name": "r²SCAN by independent particles, moved to HSE06's gap, without excitons, local fields, phonons or spin–orbit coupling", "program": "dft", "known_error": "We have no test on magnets, and in our tests on 54 other crystals with direct gaps over 1.2 eV, it missed the refractive index measured below the gap by 3% on average."}, "notes": ["In a magnet one shift for all transitions is crude, and those within an ion's own shell, which colour many such crystals, are missing. If p, d or f levels of Sb form a band edge, spin–orbit coupling mixes them, which can brighten a weak or forbidden transition, though not one that parity forbids, and can shrink the spread between polarisations. r²SCAN misplaces the f levels of Ce, so the transitions from or to them are unreliable.", "Spin–orbit coupling, which is left out, splits a partly filled f shell, and may change the gap and this spectrum markedly.", "The onsets share the error of HSE06's gap. We have no test on such magnets, and in our tests on 44 magnetic insulators of 3d metals HSE06 missed the measured gap by 0.7 eV on average.", "The remaining notes are on the crystal's structure and ground state.", "r²SCAN leaves the 4f electron of trivalent Ce at the Fermi level, which can make an insulator a metal. A partly filled 4f shell has several states in r²SCAN, and a calculation can end in one that is up to 0.1 eV per atom above the lowest.", "In our tests on intermetallic compounds and pnictides of trivalent Ce, HSE06 narrowed the gap in over a third, and widened it in most others. So the gap in r²SCAN can be too wide as well as too narrow.", "With spin–orbit coupling a gap in r²SCAN is usually too narrow, so it needn't be nearer the real one than the gap without.", "r²SCAN can choose the wrong magnetic order, or give one to a crystal that really has none."], "caution": "Some of these results are doubtful; see the notes after them.", "structure": {"cell": {"a": 4.71, "c": 7.582}, "sites": [["Na", "1a", 0, 0, 0], ["Li", "2d", "1/3", "2/3", 0.1568], ["Ce", "1b", 0, 0, 0.5], ["Sb", "2d", "1/3", "2/3", 0.7479]], "relaxed_in": "r²SCAN", "starting_structure": "a calculated one, made by putting other elements into a structure from the Materials Project or the Crystallography Open Database and relaxing it with the learned potential PET-OMat"}, "values": {"refractive_index_at_long_wavelengths": 3.41, "electronic_permittivity": 11.6, "refractive_index_at_589_nm": 4.05, "refractive_index_at_589_nm_by_polarisation": {"across c": 4.4, "along c": 3.26}, "birefringence_at_long_wavelengths": 0.026, "birefringence_at_589_nm": 1.156, "abbe_number": null, "onset_of_direct_absorption_at_1_per_μm_eV": 1.3, "onset_above_band_gap_eV": 0.66, "onset_of_direct_absorption_at_10_per_μm_eV": 1.49, "direct_absorption_at_589_nm_per_μm": 34, "efficiency_of_an_ideal_solar_cell_0.5_μm_thick_by_direct_absorption_percent": 13.9}, "ground_state": {"method": "r²SCAN", "program": "dft", "energy_above_hull_meV_per_atom": 0, "magnetic_order": "antiferromagnetic"}, "notes_on_the_results": {"notes": ["Every transition is moved up by 0.06 eV, which makes the least direct gap 0.88 eV, as in HSE06. The band gap in HSE06 is 0.65 eV, and without phonons nothing is absorbed between the two.", "The transition across r²SCAN's least direct gap is weak: its Kane energy 2|p|²/m is 0.04 eV, as a mean over polarisations (0.07 across c and 0.00 along c). That is summed over the 2 transitions within about 0.03 eV of the lowest. The first transition at that point whose mean Kane energy is 1 eV or more lies 0.50 eV higher.", "Direct absorption that is under 1 per μm, but can still matter in a thick piece, begins at the least direct gap of 0.88 eV.", "Some polarisation reaches 1 per μm at 1.06 eV, but from 1.13 to 1.30 eV none does, and only at 1.31 eV do they all. In between, the strongest absorption falls back to 0.60 per μm, at 1.25 eV.", "Up to 8 eV, the mean ε₂, smoothed by 0.1 eV, has peaks of 14 at 2.4 eV and 11 at 4.7 eV.", "Light of 589 nm lies above the direct gap, so the index there is the real part of a complex one, which we haven't tested and which can change fast with the wavelength. The mean index doesn't rise from 656 nm to 486, where it is 4.02 and 3.05, so it has no Abbe number.", "Sunlight (AM1.5G) offers 61.1 mA/cm² above the band gap of 0.65 eV, of which a film 500 nm thick on a mirror, with no reflection at its front, absorbs 41.5 by direct transitions. With only the radiative loss of a perfect absorber with that gap, a film's efficiency would be 13.9%.", "The order of its spins splits polarisations that the given structure makes alike, so the spread of the onsets is unsure, and the birefringence may owe something to that order.", "A weaker band lies below the main absorption, and the onset at 1 per μm may be either's."]}, "run_times": {"this_property": ["HSE06 single point with band energies, 2 runs (12 atoms, 45 k-points, bands at 7 k-points, spin-polarised): 8.2 to 10 min each on 16 vCPUs (AMD EPYC).", "PBEsol+U single point, 2 runs (12 atoms, 12 k-points, spin-polarised): 8 to 79 s each on 4 vCPUs (AMD EPYC).", "PBEsol+U search for the lowest filling of the orbitals (12 atoms, 12 k-points, spin-polarised, light settings): 43 s on 4 vCPUs (AMD EPYC).", "r²SCAN single point with independent-particle optics, 2 runs (12 atoms, 160 k-points, spin-polarised): 46 s (1 k-point for the optics, 43 empty bands) and 19 min (78 empty bands, k·p interpolation between the k-points) on 16 vCPUs (AMD EPYC).", "Together these used 10 vCPU-hours."]}}